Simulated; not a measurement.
{"formula": "HgSO4", "space_group": "Pmn2_1", "property": "relaxed structure and ground state", "method": {"name": "r²SCAN0", "program": "dft", "in_general": "The crystal is relaxed with density functional theory in a plane-wave PAW code, using r²SCAN0, a hybrid of r²SCAN with a quarter of exact exchange, with spin. DFT starts from a learned potential's guess (PET-MAD or PET-OMat) where that lies near the starting structure, and from the starting structure too where the guess goes far. A few collinear magnetic orders are tried wherever a moment survives, and the relaxation keeps the starting symmetry unless such an order lowers it. All this is at 0 K, for perfectly ordered crystals, without zero-point energy, spin–orbit coupling, a Hubbard U or long-range dispersion forces. Here r²SCAN relaxes each crystal first and searches its magnetic orders. r²SCAN0 then relaxes it again on a coarser k-mesh, and its energy is corrected to the usual mesh by the change that r²SCAN shows between the two. In HSE06, where we tested it, that leaves an error of about 2 meV per atom in an insulator, and up to 20 in a metal. Where both functionals give a crystal no moments and a gap of over 0.15 eV, and r²SCAN shows that the coarser mesh displaces its structure, that is corrected in the same way.", "caveats": ["Here k is in the reciprocal axes of the conventional cell. r²SCAN0 is meant for wide gaps. In our tests, those that it put under 5 eV were 0.8 eV too wide on average."]}, "structure": {"cell": {"a": 6.599, "b": 4.763, "c": 4.812}, "sites": [["Hg", "2a", 0, 0.1686, 0], ["S", "2a", 0, 0.6742, 0.4878], ["O", "2a", 0, 0.3724, 0.4309], ["O", "2a", 0, 0.7114, 0.7893], ["O", "4b", 0.1772, 0.8105, 0.3584]], "relaxed_in": "r²SCAN0", "starting_structure": "a measured one from the Crystallography Open Database", "before_relaxation": {"space_group": "Pmn2_1", "cell": {"a": 6.572, "b": 4.778, "c": 4.812}, "sites": [["Hg", "2a", 0, 0.1724, 0], ["S", "2a", 0, 0.6745, 0.4944], ["O", "2a", 0, 0.3709, 0.432], ["O", "2a", 0, 0.7124, 0.7893], ["O", "4b", 0.1791, 0.8104, 0.3561]]}}, "values": {"volume_Å3_per_atom": 12.6, "density_g_per_cm3": 6.51, "formation_energy_eV_per_atom": -1.178, "band_gap_eV": 4.42, "least_direct_gap_eV": 4.99, "magnetic_order": "none"}, "measured": ["Measured at an unlisted temperature: a = 6.572 Å, b = 4.778 Å and c = 4.812 Å (Zeitschrift für Kristallographie 153, 121, 1980; COD 8103528). The relaxed volume is 0.1% larger. In the measured cell, the relaxed fractional coordinates put every atom within 0.03 Å of its measured place."], "notes_on_the_results": {"notes": ["Relaxed HgSO₄: space group Pmn2_1, 12 atoms in the primitive cell, 12.60 Å³ per atom, 6.51 g/cm³", "Neighbours: Hg has 7 O (4 at 2.24 to 2.40 and 3 at 2.69 to 2.78 Å) [1 more O at 2.91 Å]. S has 4 O (2 at 1.46 and 2 at 1.48 Å). O1 has 1 S at 1.46 Å and 1 Hg at 2.29 Å (S–O–Hg 126°). O2 has 1 S at 1.46 Å and 2 Hg at 2.40 and 2.78 Å. O3 has 1 S at 1.48 Å and 2 Hg at 2.24 and 2.69 Å.", "Formation energy: −1.178 eV per atom, from bcc Hg (space group Im-3m; r²SCAN0 puts this form 18 meV per atom lower than α-Hg), orthorhombic S₈ (space group Fddd) and O₂ molecules.", "Magnetism: no moments.", "r²SCAN had relaxed the crystal to 12.85 Å³ per atom.", "Band gap (r²SCAN0): 4.42 eV, indirect, from the zone-boundary point k = (0.5, 0, 0.5) to Γ. The least direct gap is 4.99 eV, at Γ. On this structure r²SCAN's gap is 2.12 eV, and its least direct gap is 2.60 eV. Here k is in the reciprocal axes of the conventional cell. r²SCAN0 is meant for wide gaps. In our tests, those that it put under 5 eV were 0.8 eV too wide on average."]}, "run_times": {"this_calculation": ["r²SCAN single point, 3 runs (12 atoms): from 5 s (32 k-points) to 15 s (240 k-points) on 4 vCPUs, summing to 29 s.", "r²SCAN relaxation, 3 runs (12 atoms): from 11 s (72 k-points, 3 steps) to 27 s (240 k-points, 2 steps) on 4 vCPUs, summing to 50 s.", "r²SCAN0 relaxation (12 atoms, 32 k-points, 10 steps): 32 s on 16 vCPUs (AMD EPYC).", "r²SCAN single point with band energies, 3 runs (12 atoms, 72 k-points): from 9 s (bands at 10 k-points) to 17 s (bands at 103 k-points) on 4 vCPUs (AMD EPYC), summing to 36 s.", "r²SCAN0 single point with band energies (12 atoms, 64 k-points, bands at 2 k-points): 23 s on 16 vCPUs (AMD EPYC).", "Together these used 22 vCPU-minutes."]}}